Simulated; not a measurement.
{"formula": "V6IrPt", "space_group": "Pm-3", "property": "plasma frequency and Fermi velocity", "method": {"name": "r²SCAN", "program": "The DFT code and BoltzTraP2 26.3.1", "known_error": "In our tests on 28 metals, its plasma frequencies missed the measured ones by 13% in the median and were mostly too high, most of all in the magnets Fe and FeSn, at 1.7 and 2.6 times the measured."}, "notes": ["BoltzTraP2 interpolated the bands from 680 irreducible k-points. The sums over the Fermi surface are at 300 K, without spin–orbit coupling. The plasma frequency is Drude's, unscreened. All electrons are taken to have one mean free path λ, which isn't calculated. Correlations that make electrons heavier are left out."], "values": {"plasma_frequency_eV": 3.46, "rms_fermi_velocity_1e5_m_per_s": 2.47, "resistivity_times_mean_free_path_1e-16_ohm_m2": 11.4}, "structure": {"cell": {"a": 4.769}, "sites": [["V", "6f", 0.2482, 0, 0.5], ["Ir", "1a", 0, 0, 0], ["Pt", "1b", 0.5, 0.5, 0.5]], "relaxed_in": "r²SCAN", "starting_structure": "a calculated one from the Open Quantum Materials Database"}, "ground_state": {"method": "r²SCAN", "program": "dft", "energy_above_hull_meV_per_atom": 4, "magnetic_order": "none"}, "notes_on_the_results": {"notes": ["On their own k-mesh, these sums have 1.02 states per eV and atom at the Fermi level."]}, "run_times": {"this_property": ["r²SCAN single point with band energies, 2 runs (8 atoms, 432 k-points): 10 s (bands at 48 k-points) and 18 s (bands at 121 k-points) on 4 vCPUs (AMD EPYC).", "r²SCAN single point with band energies, 5 runs (8 atoms, 432 k-points): from 8 s (bands at 292 k-points) to 13 s (bands at 680 k-points) on 16 vCPUs (AMD EPYC), summing to 53 s.", "BoltzTraP2, band interpolation and Boltzmann transport, 4 runs (8 atoms): from 5 s (8 bands, 48 irreducible k-points) to 10 s (8 bands, 680 irreducible k-points) on 4 vCPUs (Intel Xeon), summing to 28 s.", "Together these used 18 vCPU-minutes."]}}